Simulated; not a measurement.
{"formula": "Bi4Ti3O12", "space_group": "I4/mmm", "property": "surface energy and band edges", "of": {"face": "(1 0 5)", "terminations": ["O, with BiO at 0.22 Å beneath it as cut", "BiO, with Ti at 0.24 Å beneath it as cut"]}, "method": {"name": "r²SCAN on a slab", "program": "dft"}, "notes": ["The slab's two sides differ, so its energy and stress are their means, and any pair of numbers is in the order of the terminations.", "The slab is bare and stoichiometric. A learned potential (PET-OMat) chose its cut and starting positions, from which r²SCAN relaxed it, with its middle held.", "The values leave out spin–orbit coupling.", "The remaining notes are on the crystal's structure and ground state.", "The gap in r²SCAN is typically 20 to 30% too narrow, by our tests.", "With spin–orbit coupling a gap in r²SCAN is usually too narrow, so it needn't be nearer the real one than the gap without."], "caution": "Some of these results are doubtful; see the notes after them.", "structure": {"cell": {"a": 3.811, "c": 32.764}, "sites": [["Bi", "4e", 0, 0, 0.2886], ["Bi", "4e", 0, 0, 0.4332], ["Ti", "2a", 0, 0, 0], ["Ti", "4e", 0, 0, 0.128], ["O", "4c", 0, 0.5, 0], ["O", "4d", 0, 0.5, 0.25], ["O", "4e", 0, 0, 0.0598], ["O", "4e", 0, 0, 0.1822], ["O", "8g", 0, 0.5, 0.1156]], "relaxed_in": "r²SCAN", "starting_structure": "a calculated one from the Materials Project", "slab": {"atoms": 114, "thickness_A": 19.8, "surface_cell": {"a": 3.81, "b": 19.05, "gamma": 95.7}}}, "values": {"mean_surface_energy_J_per_m2": null, "ionisation_energy_eV": null, "electron_affinity_eV": null}, "ground_state": {"method": "r²SCAN", "program": "dft", "energy_above_hull_meV_per_atom": 58, "magnetic_order": "none"}, "notes_on_the_results": {"notes": ["More than 3.5 Å below the face, neighbouring atoms move 0.7 Å against each other as the slab relaxes, so it may no longer be a piece of this crystal. So its figures are unreliable, and none is given as a value.", "The cut breaks 11.1 Bi–O (2.29 to 2.70 Å) and 6.9 Ti–O (1.91 to 2.24 Å) bonds per nm², besides 11.1 Bi–O (2.86 to 2.90 Å) contacts, for the two new faces together.", "The remaining notes are on the crystal's structure and ground state.", "The crystal lies 58 meV per atom above another structure of this formula, one from the Materials Project in space group Pc."], "on_the_method": {"known_error": "None applies, since it gives no value."}}, "run_times": {"this_property": ["The learned potential PET-OMat, first guess at the structure, which DFT may not use (19 atoms): 10 s on 4 vCPUs (AMD EPYC).", "The learned potential PET-OMat, screening and relaxations of candidate slabs, 4 runs: from 3.1 min (at most 128 atoms, 1 face) to 14 min (at most 128 atoms, 12 faces) on 16 vCPUs (AMD EPYC), summing to 25 min.", "r²SCAN relaxation in a fixed cell, 6 runs (cell with vacuum): from 70 s (114 atoms, 3 k-points, 8 steps) to 7.7 min (114 atoms, 12 k-points, 10 steps) on 16 vCPUs (AMD EPYC), summing to 25 min.", "r²SCAN single point, 16 runs: from 21 s (38 atoms, 42 k-points) to 13 min (114 atoms, 45 k-points, cell with vacuum) on 16 vCPUs (AMD EPYC), summing to 55 min.", "r²SCAN single point, 3 runs (19 atoms): from 19 s (54 k-points) to 44 s (192 k-points) on 4 vCPUs (AMD EPYC), summing to 93 s.", "r²SCAN single point with band energies, 3 runs (cell with vacuum): from 4.0 min (114 atoms, 16 k-points, bands at 14 k-points) to 9.8 min (190 atoms, 6 k-points, bands at 17 k-points) on 16 vCPUs (AMD EPYC), summing to 18 min.", "r²SCAN single point with band energies (19 atoms, 49 k-points, bands at 1 k-point): 8 s on 4 vCPUs (AMD EPYC).", "HSE06 single point with band energies (19 atoms, 49 k-points, bands at 5 k-points): 23 s on 16 vCPUs (Intel Xeon 6975P-C).", "Together these used 33 vCPU-hours.", "These runs were for 4 cuts of its faces together."]}}